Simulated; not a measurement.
{"formula": "Li2Ba3Cd2As4", "space_group": "P-3m1", "property": "electric field gradients and quadrupole couplings", "method": {"name": "r²SCAN+rVV10", "program": "dft", "known_error": "In our tests on 74 crystals, 83 quadrupole couplings of various elements lay typically 10% from the measured ones, and within 25% four times in five, though small ones can be far off."}, "notes": ["The gradients are for atoms at rest. Vzz is the tensor's principal value of largest size. A coupling is the size of eQVzz/h, for the isotope's tabulated quadrupole moment Q (Stone, IAEA, INDC(NDS)-0833, 2021). A site's number counts its element's sites in the structure's order."], "caution": "The crystal's structure or ground state is in some doubt; see the notes after the results.", "structure": {"cell": {"a": 4.563, "c": 16.489}, "sites": [["Li", "2d", "1/3", "2/3", 0.1346], ["Ba", "1a", 0, 0, 0], ["Ba", "2c", 0, 0, 0.2691], ["Cd", "2d", "1/3", "2/3", 0.5605], ["As", "2d", "1/3", "2/3", 0.3902], ["As", "2d", "1/3", "2/3", 0.8658]], "relaxed_in": "r²SCAN+rVV10", "starting_structure": "a calculated one from the Alexandria database"}, "values": {"sites": {"Li": {"Vzz_1e21_V_per_m2": 0.35, "asymmetry": 0.0, "isotope": "7Li", "quadrupole_coupling_size_MHz": 0.341, "highest_NQR_line_MHz": 0.17}, "Ba1": {"Vzz_1e21_V_per_m2": -4.42, "asymmetry": 0.0, "isotope": "137Ba", "quadrupole_coupling_size_MHz": 25.2, "highest_NQR_line_MHz": 12.6}, "Ba2": {"Vzz_1e21_V_per_m2": -2.67, "asymmetry": 0.0, "isotope": "137Ba", "quadrupole_coupling_size_MHz": 15.2, "highest_NQR_line_MHz": 7.62}, "Cd": {"Vzz_1e21_V_per_m2": 1.2, "asymmetry": 0.0}, "As1": {"Vzz_1e21_V_per_m2": -2.3, "asymmetry": 0.0, "Vzz_axis": "along c (towards a neighbouring Cd)", "isotope": "75As", "quadrupole_coupling_size_MHz": 17.3, "highest_NQR_line_MHz": 8.63}, "As2": {"Vzz_1e21_V_per_m2": 1.39, "asymmetry": 0.0, "Vzz_axis": "along c", "isotope": "75As", "quadrupole_coupling_size_MHz": 10.4, "highest_NQR_line_MHz": 5.22}}}, "ground_state": {"method": "r²SCAN+rVV10", "program": "dft", "energy_above_hull_meV_per_atom": 28, "magnetic_order": "none"}, "notes_on_the_results": {"notes": ["By Löwdin's projections, As1's p orbital along the axis of Vzz holds 1.50 electrons, and the two across it 1.46 each on average; As2's p orbital along the axis of Vzz holds 1.41 electrons, and the two across it 1.45 each on average. These counts move charge from anions to cations, so they compare only between sites with like neighbours, and to about 0.03 electron. In our tests an imbalance of under 0.2 electron followed the gradient poorly.", "The remaining notes are on the crystal's structure and ground state.", "At its size, the gap in r²SCAN+rVV10 is typically 20 to 40% too narrow, by our tests, and can be under half the real one."]}, "run_times": {"this_property": ["r²SCAN+rVV10 single point with electric field gradients (11 atoms, 192 k-points): 20 s on 4 vCPUs (Intel Xeon).", "r²SCAN+rVV10 single point (11 atoms, 192 k-points): 25 s on 4 vCPUs (Intel Xeon).", "Together these used 3.0 vCPU-minutes."]}}